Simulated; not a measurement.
{"formula": "Zr2CoAl3", "space_group": "P6_3/mmc", "property": "Bader charges", "method": {"name": "r²SCAN, with Bader's analysis of the density", "program": "our DFT code", "known_error": "In our tests on over 100 crystals, our DFT code's and VASP's mean charges of an element differed by 0.01 e in the median, and by about 0.3 e at most, in perchlorates, where our DFT code's match a calculation with all the electrons."}, "notes": ["A Bader charge is not an oxidation state: in a salt it's usually smaller, and in an alloy it also counts how the atoms share the space.", "Our own script averages the atoms' charges, and gives any maximum of the density on a bond between two like atoms of a non-metal or metalloid to those atoms.", "Electrons between the atoms, as in an electride, count as an atom's unless the density has a maximum there.", "The remaining notes are on the crystal's structure and ground state.", "r²SCAN puts the magnetic metals Cr, Fe and Co too low in energy beside many of their compounds, so one that has been made can seem unstable, most of all where that element is among its competing phases.", "r²SCAN can give a metal moments that are too large, or that the real one lacks, and can choose the wrong order."], "caution": "The crystal's structure or ground state is in some doubt; see the notes after the results.", "structure": {"cell": {"a": 5.264, "c": 8.305}, "sites": [["Zr", "4f", "1/3", "2/3", 0.0623], ["Co", "2a", 0, 0, 0], ["Al", "6h", 0.834, 0.668, 0.25]], "relaxed_in": "r²SCAN", "starting_structure": "a calculated one from the Alexandria database"}, "values": {"mean_charges_e": {"Zr": 1.12, "Co": -2.04, "Al": -0.07}, "mean_basin_volumes_Å3": {"Zr": 16.3, "Co": 21.4, "Al": 15.2}}, "ground_state": {"method": "r²SCAN", "program": "our DFT code", "energy_above_hull_meV_per_atom": 3, "magnetic_order": "ferromagnetic"}, "notes_on_the_results": {"notes": ["The remaining notes are on the crystal's structure and ground state.", "Learned potentials relaxed some other structures of this formula and put them higher, and DFT didn't calculate them, so one may still be lower."]}, "run_times": {"this_property": ["Our DFT code, r²SCAN single point with Bader charges (12 atoms, 600 k-points, spin-polarised): 34 s on 16 vCPUs (AMD EPYC)."]}}